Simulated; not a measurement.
{"formula": "LaVSe4", "space_group": "P-1", "property": "refractive index and optical absorption", "method": {"name": "r²SCAN+rVV10 by independent particles, moved to HSE06's gap, without excitons, local fields, phonons or spin–orbit coupling", "program": "dft", "known_error": "In our tests on 54 crystals with direct gaps over 1.2 eV, it missed the refractive index measured below the gap by 3% on average, while Abbe numbers were about a quarter too high, and absorption near the edge was often only half the measured."}, "notes": ["Local fields would lower the index and the absorption most for light polarised perpendicular to its layers. In our tests on four layered semiconductors, that index less the one within the layers was 0.2 to 0.6 too high, so a large birefringence may be half the real one, and a small one many times too small or of the wrong sign. r²SCAN+rVV10 misplaces the f levels of La, so the transitions from or to them are unreliable.", "The onsets share the error of HSE06's gap. We have no test on such crystals, and in our tests on other compounds of early transition metals HSE06 was usually wider than the measured gap, mostly an edge of absorption, by 0.4 to 1.0 eV.", "Coordinates of k are in the reciprocal axes of the conventional cell.", "The remaining notes are on the crystal's structure and ground state.", "The gap in r²SCAN+rVV10 is typically 20 to 30% too narrow, by our tests."], "caution": "Some of these results are doubtful; see the notes after them.", "values": {"refractive_index_at_long_wavelengths": 2.77, "electronic_permittivity": 7.66, "refractive_index_at_589_nm": 3.46, "refractive_index_at_589_nm_by_polarisation": {"nearly perpendicular to the ab plane": 3.11, "at 14° from a": 3.46, "at 10° from b": 3.77}, "birefringence_at_long_wavelengths": 0.224, "birefringence_at_589_nm": 0.66, "abbe_number": null, "onset_of_direct_absorption_at_1_per_μm_eV": 2.04, "onset_above_band_gap_eV": 0.26, "onset_of_direct_absorption_at_10_per_μm_eV": 2.28, "direct_absorption_at_589_nm_per_μm": 2.3, "efficiency_of_an_ideal_solar_cell_0.5_μm_thick_by_direct_absorption_percent": 19.8}, "structure": {"cell": {"a": 6.881, "b": 7.057, "c": 7.202, "alpha": 88.35, "beta": 87.15, "gamma": 85.49}, "sites": [["La", "2i", 0.2221, 0.2154, 0.0696], ["V", "2i", 0.2439, 0.714, 0.2076], ["Se", "2i", 0.0257, 0.0889, 0.7276], ["Se", "2i", 0.237, 0.6246, 0.9059], ["Se", "2i", 0.2524, 0.4605, 0.3988], ["Se", "2i", 0.5088, 0.0973, 0.7462]], "relaxed_in": "r²SCAN+rVV10", "starting_structure": "a calculated one from the Open Quantum Materials Database"}, "ground_state": {"method": "r²SCAN+rVV10", "program": "dft", "energy_above_hull_meV_per_atom": 137, "magnetic_order": "none"}, "notes_on_the_results": {"notes": ["Every transition is moved up by 0.62 eV, which makes the least direct gap 1.87 eV, as in HSE06. The band gap in HSE06 is 1.78 eV, and without phonons nothing is absorbed between the two.", "The transition across r²SCAN+rVV10's least direct gap, at a point near k = (0.01, 0.16, 0.29), is forbidden or nearly so: its Kane energy 2|p|²/m is under 0.01 eV. The first transition at that point whose mean Kane energy is 1 eV or more lies 2.22 eV higher.", "Some polarisation reaches 1 per μm at 1.96 eV, and at 2.22 eV all of them do, a spread of 0.26 eV. The first polarisation lies at 17° from a and the last at 5° from c, 85° apart.", "Up to 9 eV, the mean ε₂, smoothed by 0.1 eV, has peaks of 9.2 at 3.5 eV, 8.1 at 4.8 eV and 5.9 at 6.3 eV.", "Light of 589 nm lies above the direct gap, so the index there is the real part of a complex one, which we haven't tested and which can change fast with the wavelength. The mean index rises by 0.4514 from 656 to 486 nm, for an Abbe number of 5.5, which doesn't count, since the crystal absorbs at or near those wavelengths.", "Sunlight (AM1.5G) offers 20.2 mA/cm² above the band gap of 1.78 eV, of which a film 500 nm thick on a mirror, with no reflection at its front, absorbs 14.6 by direct transitions. With only the radiative loss of a perfect absorber with that gap, a film's efficiency would be 19.8%."]}, "run_times": {"this_property": ["HSE06 single point with band energies (12 atoms, 48 k-points, bands at 6 k-points): 31 s on 32 vCPUs (AMD EPYC).", "r²SCAN+rVV10 single point with independent-particle optics (12 atoms, 48 k-points, 184 bands, k·p interpolation between the k-points): 2.6 min on 4 vCPUs (AMD EPYC).", "r²SCAN+rVV10 single point with independent-particle optics (12 atoms, 48 k-points, 1 k-point for the optics, 54 empty bands): 24 s on 16 vCPUs (AMD EPYC).", "Together these used 34 vCPU-minutes."]}}